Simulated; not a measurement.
{"formula": "TlTaS3", "space_group": "Pnma", "property": "point defect", "of": {"defect": "W on Ta's site"}, "method": {"name": "DD-RSH-CAM supercell at one k-point, with the atoms held where r²SCAN left them after a search in PBEsol, and corrected for its size", "program": "VASP 6.6.1, with our DFT code for the band gap and the permittivities, our DFT code for the step to the valence-band top, our DFT code for the search for higher spins, and pydefect 0.10.1 for the correction", "known_error": "Seventeen donors' levels were 0.19 eV from measured ones on average, but the six deeper than 0.1 eV were 0.4 off and the worst 1.7. Any check of this hybrid's levels against measurement, here or in the notes, used r²SCAN's step from the supercell's highest filled level to the valence-band top. None was repeated with the hybrid's own step, which is used here. That step is calculated in our DFT code, and is taken to be the same in VASP."}, "notes": ["Charges from +1 to −1 were calculated, in a supercell of 60 atoms whose images lie 10.0 Å apart. There, at one mean-value k-point, away from Γ, VASP relaxed eleven defect structures with PBEsol, and then, with r²SCAN, the best at each charge that the defect held. A relaxation stops, often at its first step in the second functional, once it is predicted to gain under 4 meV more in the first or 8 meV in the second, and that gain is counted. One that runs out of steps may have up to 50 meV left. The size correction (after Kumagai and Oba) uses a static permittivity of 20 to over 200 by axis.", "Where W has a partly filled d or f shell, its levels are less sure, since its structures and spins come from semilocal functionals, and a hybrid too can misplace such a shell.", "Spin–orbit coupling is left out, though it is strong in the 5d shell of W, so any level or spin that involves that shell is less sure."], "caution": "The crystal's structure or ground state is in some doubt; see the notes after the results.", "values": {"host_band_gap_eV": 1.16, "stable_charges": [1, 0, -1], "transition_levels": [{"charges": "+1/0", "above_valence_band_eV": 0.61, "below_conduction_band_eV": 0.55}, {"charges": "0/-1", "above_valence_band_eV": 1.03, "below_conduction_band_eV": 0.12}]}, "structure": {"cell": {"a": 9.34, "b": 3.519, "c": 14.456}, "sites": [["Tl", "4c", 0.0253, 0.25, 0.1726], ["Ta", "4c", 0.3389, 0.25, 0.9305], ["S", "4c", 0.2461, 0.25, 0.7875], ["S", "4c", 0.3082, 0.25, 0.5], ["S", "4c", 0.479, 0.25, 0.0982]], "relaxed_in": "r²SCAN", "starting_structure": "a measured one from the Crystallography Open Database"}, "ground_state": {"method": "r²SCAN", "program": "our DFT code", "energy_above_hull_meV_per_atom": 0, "magnetic_order": "none"}, "notes_on_the_results": {"notes": ["VASP then ran DD-RSH-CAM on four of the defect's structures and on the perfect cell, with the atoms held. Those are the states that were stable in r²SCAN or might become so, with any other spin that lay lowest in PBEsol but that neither of the two could hold, and the hybrid hasn't tested any other charge. The valence-band top is the perfect cell's highest level, moved by DD-RSH-CAM's own step from its k-point to the true top, and the gap of 1.2 eV is DD-RSH-CAM's by our DFT code. These values leave out spin–orbit coupling, which hardly changes the ground state's gap. The step from the perfect cell's highest filled level to the valence-band top is 0.25 eV, by two DD-RSH-CAM runs in our DFT code on r²SCAN's structures: the perfect supercell at its one k-point, and the crystal's own cell on a k-mesh. Having only one k-point shifts that level, usually downwards through the exact exchange, and counting the step from it cancels that error. DD-RSH-CAM's share of exact exchange falls from 100% at short range to 11% at long range, which is the inverse of the crystal's electronic permittivity, and is half way between at 0.4 Å. Where a band edge is made of d levels whose shell isn't full, DD-RSH-CAM's gap can be far too wide: by 1 to 3 eV in the monoxides from MnO to NiO (Liu et al., 2020, J. Phys.: Condens. Matter 32, 015502). In our tests it is 0.7 eV too wide in TiO₂, whose shell is empty, and in LiCoO₂, whose cobalt has no moment, it is 6.5 eV where HSE06 gives 4.2.", "As the Fermi level rises through the gap, the defect's charge goes from +1 to 0, then −1. (+1/0) lies 0.61 eV above the valence-band top and 0.55 eV below the conduction-band bottom. (0/−1) lies 1.03 eV above the valence-band top and 0.12 eV below the conduction-band bottom.", "Counting from the valence-band top, the study from r²SCAN's energies, in HSE06's gap of 1.1 eV, has (+1/0) at 0.73 eV; (0/−1) unsettled at 1.04 eV. That puts (+1/0) 0.36 eV below HSE06's conduction-band bottom. That study's energy at a charge of 0 isn't plain r²SCAN's, whose self-interaction tends to spread a carrier. The trapped electron's energy is taken from its orbital, as calculated in the same structure without that carrier.", "At a charge of +1, it has 5 S at 2.16 to 2.57 Å, where Ta had 5 S at 2.24 to 2.48 Å. At a charge of 0, with one unpaired electron and 77% of the atoms' spin on one W, it has 5 S at 2.16 to 2.46 Å, where Ta had 5 S at 2.24 to 2.48 Å. At a charge of −1, it has 5 S at 2.15 to 2.49 Å, where Ta had 5 S at 2.24 to 2.48 Å.", "Where a closed shell's last filled and first empty orbitals lay close in energy and were at least partly localised, our DFT code relaxed it in r²SCAN both without spin and as a triplet. For the charge of −1, where they lay 0.46 eV apart, the triplet puts an electron into the conduction band, and so isn't counted as a state of the defect; its total energy is 0.18 eV higher than the closed shell's. Our DFT code then ran DD-RSH-CAM on both spins, each held at its own structure in r²SCAN. In DD-RSH-CAM the triplet at −1 puts a carrier into a band. At the closed shell's structure instead, the triplet lies 0.58 eV higher than the closed shell. No state with opposed spins and no net moment was sought.", "With self-interaction taken out, the study in r²SCAN traps an electron 0.36 eV from the conduction-band bottom, at a charge of 0. Methods can differ by half an eV or more on such a carrier, even on one structure.", "Each charge's spin was chosen at a k-point that splits degenerate levels, and in PBEsol unless another came close there or a triplet was run as above, so a higher one may be the true one. Only the nearest neighbours are listed, so longer bonds may be left out.", "The remaining notes are on the crystal's structure and ground state.", "Without spin–orbit coupling, a narrow gap in r²SCAN of a compound of Sb, Te, Hg or Tl can be too wide as well as too narrow."]}, "run_times": {"this_property": ["Our DFT code, r²SCAN DFPT permittivity and Born charges with their ground state (20 atoms, 84 k-points, 384-point k-mesh for the density and further k-points of its own for the field's response): 3.4 min on 16 vCPUs (AMD EPYC).", "Our DFT code, RPA@r²SCAN dielectric matrix at one q-point with its ground state (20 atoms, 3 k-points, 1,982 empty bands, 150 eV screening cutoff): 1.9 min on 16 vCPUs (Intel Xeon).", "Our DFT code, DD-RSH-CAM single point, 2 runs (20 atoms, 32 k-points): 64 s to 1.7 min each on 32 vCPUs (AMD EPYC).", "Our DFT code, DD-RSH-CAM's screened stand-in single point with band energies (20 atoms, 32 k-points, bands at 3 k-points): 2.8 min on 32 vCPUs (AMD EPYC).", "Our DFT code, r²SCAN single point (20 atoms, 20 k-points): 9 s on 4 vCPUs (AMD EPYC).", "Our DFT code, r²SCAN single point (20 atoms, 84 k-points): 19 s on 4 vCPUs (AMD EPYC).", "Our DFT code, HSE06 single point with band energies (20 atoms, 32 k-points, bands at 3 k-points): 2.1 min on 32 vCPUs (AMD EPYC).", "Our DFT code, HSE06 single point (20 atoms, 32 k-points): 93 s on 32 vCPUs (AMD EPYC).", "Our DFT code, r²SCAN single point with band energies (20 atoms, 48 k-points, bands at 4 k-points): 17 s on 4 vCPUs (AMD EPYC).", "Our DFT code, r²SCAN DFPT Γ-point phonons, permittivity and Born charges with their ground state (20 atoms, 84 k-points, 384-point k-mesh for the density and further k-points of its own for the field's response): 4.6 min on 16 vCPUs (AMD EPYC).", "Our DFT code, r²SCAN DFPT Γ-point phonons with their ground state (20 atoms, 330 k-points): 4.2 min on 16 vCPUs (AMD EPYC).", "pydefect, finite-size charge corrections, 21 runs: 2 to 5 s each on 4 vCPUs, summing to 72 s.", "Our DFT code, r²SCAN relaxation of a supercell's atoms, to compare its spins, 2 runs (60 atoms, 1 k-point): 43 s (3 steps) and 3.5 min (spin-polarised, 5 steps) on 4 vCPUs (Intel Xeon).", "Our DFT code, DD-RSH-CAM single point of a supercell, to compare its spins, 3 runs (60 atoms, 1 k-point): from 4.8 min to 18 min (spin-polarised) on 4 vCPUs (Intel Xeon), summing to 30 min.", "Our DFT code, DD-RSH-CAM single point of the perfect supercell for the step to the valence-band top (60 atoms, 1 k-point): 61 s on 16 vCPUs (Intel Xeon).", "Our DFT code, DD-RSH-CAM single point with band edges for the step to the valence-band top (20 atoms, 42 k-points): 72 s on 16 vCPUs (Intel Xeon).", "Its runs, timed or not, include those on the perfect crystal, and the semilocal search for the defect's structures."]}}